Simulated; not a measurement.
{"material": "IrGe on GaN(000-1)", "family": "contacts to nitride semiconductors", "design": {"semiconductor": "GaN", "face": "(000-1)", "contact": "IrGe"}, "name": "IrGe on GaN(000-1)", "semiconductor": "GaN", "semiconductor_face": "(000-1)", "contact": "IrGe", "contact_structure": "MnP type", "contact_space_group": "Pnma", "spin": "none, so any magnetic order is left out", "terminating_element": null, "segregated_element": null, "method": "Periodic cells of alternating semiconductor and contact, each with two interfaces and its own orientation of the contact, which takes the strain. The learned potential PET-MAD chose each cell's endings and arrangement. Our DFT code then relaxed all but the semiconductor's middle in r²SCAN (PAW, 480 eV). A barrier joins r²SCAN's Fermi level to the bulk's HSE06 band edges through the electrostatic potential in that middle, with spin–orbit coupling in the valence edge. It is the named face's, and the interface energy is the mean of that face's and the opposite one's. The interface energy is against the bulk semiconductor and the strained contact, whose strain energy is the learned potential's, at the chemical potentials given, which are in the middle of any range that is left free, and against the pure element for any added atoms. That with no reservoir has each cell at the potentials that favour it least, of those that the two crystals allow. A relaxation has settled once its forces are under 0.12 eV/Å and the next step promises under 0.03 eV, or once they are under 0.35 eV/Å and two steps have gained under 0.03 eV.", "check_against_measurements": {"summary": "This method failed its comparison with measurements on such contacts. Against published electron barriers of 13 contacts on GaN and AlN, it was 1.16 eV off (root mean square), though studies of n-type and p-type layers differ by more than that among themselves. Within one study, the difference between two contacts was 1.00 eV off, which is worse than the 0.42 eV of predicting none. AlGaN₂, BN, most compounds and interface energies are unchecked. That comparison came before the search was made to favour stoichiometric faces, and a rerun of most of its cases was still worse than predicting none. The calculated gaps of GaN and AlN are 3.15 and 5.61 eV, against a measured 3.43 (Liu et al., MRS Proceedings) and 6.02 (Physical Review B 82, 075208, 2010). So these values are this method's, and aren't known to be a real contact's.", "properties": {}}, "notes": ["on this polar face the barrier is rough, as the potential's slope in the semiconductor's middle is followed in a straight line to the face", "every interface is clean and at 0 K; the search lets the outer 3 to 4 Å of each crystal mix, which for a reactive metal can take up most or all of the contact, as that may be only 11 Å thick", "the search is short and can miss the lowest arrangement, and the barriers have no image lowering or band bending", "the k-mesh is shifted to leave out the zone's centre, so states at a band's very edge aren't sampled; a negative barrier means that the Fermi level lies in the band, and its size is rough", "VASP supplied the band edges' small steps from the k-mesh to the true extrema, and the spin–orbit shift", "in choosing the cells, any more or less N than a stoichiometric face has was priced at whichever end of the semiconductor's range of chemical potentials favours it least", "the search could add or remove outer atoms, so the element that meets the contact needn't be the one that usually ends this face"], "electron_barrier_eV": 0.68, "hole_barrier_eV": 2.48, "hse06_band_gap_eV": 3.15, "interface_energy_J_per_m2": 1.57, "interface_energy_with_no_reservoir_J_per_m2": 1.71, "values_are": "means over the cells", "cells_without_a_result": 0, "barrier_standard_error_eV": 0.26, "barrier_standard_error_is": "from these cells' scatter", "chemical_potentials_against_the_elements_eV": {"Ga": -0.65, "N": -0.65, "Ir": -0.33, "Ge": -0.33}, "cells": [{"contact_face": "(010)", "contact_strains_percent": [1.5, -0.8], "area_angstrom2": 35.2, "formula": "Ga36Ge16Ir16N36", "electron_barrier_eV": 0.93, "hole_barrier_eV": 2.22, "interface_energy_J_per_m2": 1.42, "rough_electron_barrier_at_the_opposite_face_eV": 1.81, "k_mesh": [6, 4, 1], "largest_force_eV_per_angstrom": 0.111, "relaxation_settled": true, "thickest_mixed_layer_angstrom": 0.0, "contact_atoms": 32, "contact_atoms_over_3.6_angstrom_from_the_semiconductors": 24, "structure_from_the_learned_potential": {"lattice_angstrom": [[4.783, 2.761, 0.0], [-3.188, 5.523, 0.0], [-1.792, -1.033, 37.908]], "species": ["Ge", "Ge", "Ir", "Ir", "Ir", "Ir", "Ge", "Ge", "Ga", "Ga", "Ga", "Ga", "N", "N", "N", "N", "Ga", "Ga", "Ga", "Ga", "N", "N", "N", "N", "Ga", "Ga", "Ga", "Ga", "N", "N", "N", "N", "Ga", "Ga", "Ga", "Ga", "N", "N", "N", "N", "Ga", "Ga", "Ga", "Ga", "N", "N", "N", "N", "Ga", "Ga", "Ga", "Ga", "N", "N", "N", "N", "Ga", "Ga", "Ga", "Ga", "N", "N", "N", "N", "Ga", "Ga", "Ga", "Ga", "N", "N", "N", "N", "Ga", "Ga", "Ga", "Ga", "N", "N", "N", "N", "Ge", "Ge", "Ir", "Ir", "Ir", "Ir", "Ge", "Ge", "Ge", "Ir", "Ge", "Ir", "Ir", "Ge", "Ir", "Ge", "Ge", "Ir", "Ge", "Ir", "Ir", "Ge", "Ir", "Ge"], "cartesian_positions_angstrom": [[-1.168, 5.281, -14.861], [2.402, 4.619, -14.862], [0.023, 1.211, -14.786], [2.659, 2.164, -14.782], [0.641, 5.341, -13.272], [-1.431, 3.394, -13.273], [0.988, 2.862, -13.042], [1.384, 7.703, -13.039], [-1.61, 2.821, -10.784], [0.046, 5.473, -10.785], [1.59, 2.743, -10.657], [4.769, 2.759, -10.656], [-1.564, 6.404, -10.086], [3.174, 3.72, -10.087], [-0.002, 3.665, -10.019], [1.582, 6.443, -10.018], [-1.579, 6.426, -8.111], [3.184, 3.698, -8.112], [-0.007, 3.678, -8.091], [1.591, 6.433, -8.09], [1.6, 2.751, -7.478], [4.779, 2.766, -7.478], [3.185, 5.52, -7.448], [-0.001, 5.515, -7.447], [-1.594, 2.759, -5.501], [-0.0, 5.522, -5.501], [-0.001, 0.003, -5.516], [1.597, 2.757, -5.516], [1.594, 6.446, -4.871], [-1.597, 6.441, -4.872], [3.186, 3.678, -4.872], [0.004, 3.678, -4.871], [1.594, 6.443, -2.917], [-1.594, 6.443, -2.917], [3.188, 3.682, -2.917], [0.0, 3.682, -2.917], [-1.594, 2.761, -2.277], [0.0, 5.522, -2.277], [0.0, 0.0, -2.277], [1.594, 2.761, -2.277], [-1.594, 2.761, -0.32], [0.0, 5.522, -0.32], [0.0, 0.0, -0.32], [1.594, 2.761, -0.32], [1.594, 6.443, 0.32], [-1.594, 6.443, 0.32], [3.188, 3.682, 0.32], [0.0, 3.682, 0.32], [1.594, 6.443, 2.277], [-1.594, 6.443, 2.277], [3.188, 3.682, 2.277], [0.0, 3.682, 2.277], [-1.594, 2.761, 2.917], [0.0, 5.522, 2.917], [0.0, 0.0, 2.917], [1.594, 2.761, 2.917], [-1.594, 2.768, 4.862], [0.003, 5.523, 4.862], [0.002, -0.002, 4.868], [1.592, 2.768, 4.868], [1.594, 6.437, 5.522], [-1.589, 6.444, 5.5], [3.19, 3.69, 5.499], [-0.006, 3.688, 5.522], [3.19, 3.697, 7.44], [-1.583, 6.442, 7.44], [-0.014, 3.697, 7.473], [1.597, 6.43, 7.473], [1.592, 2.766, 8.054], [1.594, 8.286, 8.055], [-1.588, 2.757, 8.153], [-0.004, 5.536, 8.154], [1.604, 2.753, 9.975], [-0.009, 0.021, 9.976], [-1.571, 2.729, 10.126], [-0.021, 5.567, 10.128], [3.175, 3.619, 10.686], [1.527, 0.948, 10.685], [1.636, 6.473, 10.706], [0.042, 3.71, 10.707], [0.567, 3.521, 12.548], [1.737, 7.021, 12.548], [3.023, 3.098, 12.754], [1.005, 1.075, 12.754], [1.577, 5.248, 14.207], [-1.045, 4.268, 14.214], [-0.786, 1.856, 14.321], [-0.379, 6.679, 14.32], [0.594, 3.668, 16.023], [0.869, 1.066, 15.93], [1.879, 6.962, 16.026], [2.952, 2.979, 15.931], [1.651, 5.253, 17.787], [-0.764, 1.754, 17.751], [-0.999, 4.324, 17.786], [-0.455, 6.745, 17.751], [0.59, 3.646, 19.558], [0.816, 1.098, 19.532], [1.863, 6.967, 19.561], [2.956, 2.912, 19.536], [1.634, 5.229, 21.332], [-0.781, 1.74, 21.325], [-1.025, 4.316, 21.335], [-0.476, 6.73, 21.326]]}, "structure_relaxed_in_r2scan": {"lattice_angstrom": [[4.783, 2.761, 0.0], [-3.188, 5.523, 0.0], [-1.8, -1.036, 37.898]], "species": ["Ge", "Ge", "Ir", "Ir", "Ir", "Ir", "Ge", "Ge", "Ga", "Ga", "Ga", "Ga", "N", "N", "N", "N", "Ga", "Ga", "Ga", "Ga", "N", "N", "N", "N", "Ga", "Ga", "Ga", "Ga", "N", "N", "N", "N", "Ga", "Ga", "Ga", "Ga", "N", "N", "N", "N", "Ga", "Ga", "Ga", "Ga", "N", "N", "N", "N", "Ga", "Ga", "Ga", "Ga", "N", "N", "N", "N", "Ga", "Ga", "Ga", "Ga", "N", "N", "N", "N", "Ga", "Ga", "Ga", "Ga", "N", "N", "N", "N", "Ga", "Ga", "Ga", "Ga", "N", "N", "N", "N", "Ge", "Ge", "Ir", "Ir", "Ir", "Ir", "Ge", "Ge", "Ge", "Ir", "Ge", "Ir", "Ir", "Ge", "Ir", "Ge", "Ge", "Ir", "Ge", "Ir", "Ir", "Ge", "Ir", "Ge"], "cartesian_positions_angstrom": [[-1.154, 5.278, -14.891], [2.403, 4.638, -14.893], [0.053, 1.235, -14.809], [2.694, 2.183, -14.807], [0.633, 5.361, -13.268], [-1.416, 3.383, -13.27], [1.012, 2.876, -13.065], [1.406, 7.719, -13.066], [-1.621, 2.823, -10.794], [0.042, 5.465, -10.794], [1.58, 2.738, -10.656], [4.757, 2.757, -10.657], [-1.567, 6.401, -10.088], [3.167, 3.723, -10.088], [-0.01, 3.664, -10.012], [1.576, 6.44, -10.012], [-1.578, 6.426, -8.116], [3.184, 3.702, -8.116], [-0.009, 3.679, -8.091], [1.589, 6.434, -8.091], [1.601, 2.752, -7.472], [4.78, 2.77, -7.472], [3.183, 5.522, -7.44], [-0.002, 5.516, -7.44], [-1.597, 2.759, -5.502], [-0.003, 5.52, -5.502], [-0.003, 0.003, -5.518], [1.596, 2.756, -5.519], [1.593, 6.446, -4.864], [-1.598, 6.442, -4.864], [3.186, 3.678, -4.864], [0.003, 3.677, -4.864], [1.594, 6.443, -2.917], [-1.594, 6.443, -2.917], [3.188, 3.682, -2.917], [0.0, 3.682, -2.917], [-1.594, 2.761, -2.277], [0.0, 5.522, -2.277], [0.0, 0.0, -2.277], [1.594, 2.761, -2.277], [-1.594, 2.761, -0.32], [0.0, 5.522, -0.32], [0.0, 0.0, -0.32], [1.594, 2.761, -0.32], [1.594, 6.443, 0.32], [-1.594, 6.443, 0.32], [3.188, 3.682, 0.32], [0.0, 3.682, 0.32], [1.594, 6.443, 2.277], [-1.594, 6.443, 2.277], [3.188, 3.682, 2.277], [0.0, 3.682, 2.277], [-1.594, 2.761, 2.917], [0.0, 5.522, 2.917], [0.0, 0.0, 2.917], [1.594, 2.761, 2.917], [-1.595, 2.766, 4.865], [0.002, 5.522, 4.865], [0.0, -0.003, 4.872], [1.59, 2.766, 4.872], [1.594, 6.436, 5.52], [-1.589, 6.443, 5.5], [3.19, 3.689, 5.5], [-0.007, 3.688, 5.52], [3.192, 3.698, 7.447], [-1.582, 6.442, 7.447], [-0.013, 3.698, 7.477], [1.599, 6.428, 7.477], [1.591, 2.768, 8.049], [1.596, 8.282, 8.049], [-1.586, 2.76, 8.154], [0.0, 5.535, 8.154], [1.606, 2.756, 9.981], [-0.002, 0.018, 9.981], [-1.57, 2.728, 10.14], [-0.019, 5.565, 10.14], [3.182, 3.622, 10.655], [1.536, 0.95, 10.655], [1.637, 6.475, 10.716], [0.046, 3.708, 10.716], [0.547, 3.532, 12.577], [1.735, 6.996, 12.576], [3.015, 3.124, 12.731], [1.023, 1.054, 12.732], [1.54, 5.212, 14.233], [-1.095, 4.254, 14.234], [-0.778, 1.834, 14.337], [-0.396, 6.696, 14.337], [0.58, 3.658, 16.057], [0.876, 1.059, 15.952], [1.862, 6.96, 16.058], [2.948, 2.993, 15.952], [1.658, 5.221, 17.779], [-0.753, 1.77, 17.752], [-1.027, 4.349, 17.78], [-0.439, 6.748, 17.751], [0.572, 3.645, 19.541], [0.85, 1.067, 19.514], [1.847, 6.956, 19.542], [2.943, 2.964, 19.514], [1.66, 5.227, 21.31], [-0.765, 1.743, 21.272], [-1.02, 4.346, 21.309], [-0.467, 6.749, 21.272]]}}, {"contact_face": "(100)", "contact_strains_percent": [3.0, 1.5], "area_angstrom2": 70.4, "formula": "Ga72Ge37Ir30N72", "electron_barrier_eV": 0.42, "hole_barrier_eV": 2.73, "interface_energy_J_per_m2": 1.73, "rough_electron_barrier_at_the_opposite_face_eV": 1.41, "k_mesh": [4, 2, 1], "largest_force_eV_per_angstrom": 0.117, "relaxation_settled": true, "thickest_mixed_layer_angstrom": 0.0, "contact_atoms": 67, "contact_atoms_over_3.6_angstrom_from_the_semiconductors": 51, "structure_from_the_learned_potential": {"lattice_angstrom": [[6.377, 0.0, 0.0], [0.0, 11.045, 0.0], [-0.017, 0.009, 39.388]], "species": ["Ge", "Ge", "Ge", "Ir", "Ir", "Ir", "Ir", "Ir", "Ge", "Ir", "Ge", "Ge", "Ge", "Ge", "Ge", "Ga", "Ga", "Ga", "Ga", "Ga", "Ga", "Ga", "Ga", "N", "N", "N", "N", "N", "N", "N", "N", "Ga", "Ga", "Ga", "Ga", "Ga", "Ga", "Ga", "Ga", "N", "N", "N", "N", "N", "N", "N", "N", "Ga", "Ga", "Ga", "Ga", "Ga", "Ga", "Ga", "Ga", "N", "N", "N", "N", "N", "N", "N", "N", "Ga", "Ga", "Ga", "Ga", "Ga", "Ga", "Ga", "Ga", "N", "N", "N", "N", "N", "N", "N", "N", "Ga", "Ga", "Ga", "Ga", "Ga", "Ga", "Ga", "Ga", "N", "N", "N", "N", "N", "N", "N", "N", "Ga", "Ga", "Ga", "Ga", "Ga", "Ga", "Ga", "Ga", "N", "N", "N", "N", "N", "N", "N", "N", "Ga", "Ga", "Ga", "Ga", "Ga", "Ga", "Ga", "Ga", "N", "N", "N", "N", "N", "N", "N", "N", "Ga", "Ga", "Ga", "Ga", "Ga", "Ga", "Ga", "Ga", "N", "N", "N", "N", "N", "N", "N", "N", "Ga", "Ga", "Ga", "Ga", "Ga", "Ga", "Ga", "Ga", "N", "N", "N", "N", "N", "N", "N", "N", "Ge", "Ge", "Ge", "Ge", "Ge", "Ir", "Ge", "Ge", "Ir", "Ir", "Ir", "Ir", "Ir", "Ge", "Ge", "Ge", "Ge", "Ge", "Ge", "Ir", "Ir", "Ir", "Ir", "Ir", "Ir", "Ge", "Ge", "Ge", "Ge", "Ge", "Ge", "Ir", "Ir", "Ir", "Ir", "Ir", "Ir", "Ge", "Ge", "Ge", "Ge", "Ge", "Ge", "Ir", "Ir", "Ir", "Ir", "Ir", "Ir", "Ge", "Ge", "Ge"], "cartesian_positions_angstrom": [[5.279, 7.346, -15.369], [5.248, 3.717, -15.398], [5.326, 0.038, -15.322], [0.316, 9.188, -14.461], [0.296, 1.939, -14.384], [2.925, 3.68, -14.45], [2.944, 7.378, -14.382], [0.209, 5.49, -13.962], [4.102, 5.496, -13.196], [3.084, 0.017, -13.698], [4.411, 9.045, -13.165], [4.377, 2.059, -13.16], [1.091, 7.538, -12.866], [1.207, 3.53, -12.811], [0.756, 0.004, -12.929], [3.154, 0.001, -10.962], [4.766, 8.352, -10.742], [4.748, 2.704, -10.728], [1.552, 8.237, -10.591], [1.575, 2.803, -10.556], [0.018, -0.005, -10.62], [3.293, 5.501, -10.739], [6.412, 5.513, -10.76], [4.857, 6.496, -10.1], [3.132, 9.229, -10.094], [4.749, 0.857, -10.082], [3.215, 3.686, -10.024], [1.632, 0.948, -10.04], [6.357, 9.202, -9.993], [6.289, 3.701, -10.026], [1.655, 6.348, -10.05], [3.175, 9.219, -8.123], [4.764, 0.896, -8.117], [1.612, 0.92, -8.086], [6.367, 9.201, -8.054], [3.203, 3.684, -8.071], [6.342, 3.686, -8.071], [4.809, 6.461, -8.116], [1.617, 6.404, -8.085], [3.225, 5.525, -7.463], [6.38, 5.525, -7.458], [0.002, 0.008, -7.469], [4.761, 8.289, -7.468], [1.596, 8.262, -7.481], [1.585, 2.773, -7.474], [3.185, 11.036, -7.452], [4.774, 2.731, -7.455], [0.002, 5.525, -5.499], [1.598, 8.279, -5.512], [0.0, 0.003, -5.507], [1.592, 2.764, -5.507], [3.201, 5.524, -5.502], [4.776, 8.285, -5.506], [3.188, -0.004, -5.5], [4.781, 2.75, -5.498], [4.788, 6.447, -4.871], [6.377, 9.202, -4.883], [4.782, 0.913, -4.869], [6.373, 3.68, -4.876], [1.6, 6.439, -4.877], [3.184, 9.202, -4.872], [1.594, 0.922, -4.876], [3.188, 3.681, -4.876], [4.783, 6.443, -2.917], [6.377, 9.204, -2.917], [4.783, 0.92, -2.917], [6.377, 3.682, -2.917], [1.594, 6.443, -2.917], [3.188, 9.204, -2.917], [1.594, 0.92, -2.917], [3.188, 3.682, -2.917], [0.0, 5.522, -2.277], [1.594, 8.284, -2.277], [0.0, 0.0, -2.277], [1.594, 2.761, -2.277], [3.188, 5.522, -2.277], [4.783, 8.284, -2.277], [3.188, 0.0, -2.277], [4.783, 2.761, -2.277], [0.0, 5.522, -0.32], [1.594, 8.284, -0.32], [0.0, 0.0, -0.32], [1.594, 2.761, -0.32], [3.188, 5.522, -0.32], [4.783, 8.284, -0.32], [3.188, 0.0, -0.32], [4.783, 2.761, -0.32], [4.783, 6.443, 0.32], [6.377, 9.204, 0.32], [4.783, 0.92, 0.32], [6.377, 3.682, 0.32], [1.594, 6.443, 0.32], [3.188, 9.204, 0.32], [1.594, 0.92, 0.32], [3.188, 3.682, 0.32], [4.783, 6.443, 2.277], [6.377, 9.204, 2.277], [4.783, 0.92, 2.277], [6.377, 3.682, 2.277], [1.594, 6.443, 2.277], [3.188, 9.204, 2.277], [1.594, 0.92, 2.277], [3.188, 3.682, 2.277], [0.0, 5.522, 2.917], [1.594, 8.284, 2.917], [0.0, 0.0, 2.917], [1.594, 2.761, 2.917], [3.188, 5.522, 2.917], [4.783, 8.284, 2.917], [3.188, 0.0, 2.917], [4.783, 2.761, 2.917], [0.0, 5.529, 4.856], [1.59, 8.285, 4.865], [0.005, 0.0, 4.861], [1.598, 2.765, 4.863], [3.192, 5.527, 4.863], [4.779, 8.293, 4.86], [3.189, 0.0, 4.861], [4.784, 2.76, 4.858], [4.787, 6.455, 5.511], [6.372, 9.206, 5.522], [4.786, 0.916, 5.509], [6.374, 3.688, 5.499], [1.593, 6.442, 5.515], [3.182, 9.205, 5.521], [1.597, 0.921, 5.516], [3.195, 3.685, 5.511], [6.368, 3.691, 7.43], [4.796, 0.902, 7.445], [4.79, 6.474, 7.446], [1.591, 6.438, 7.454], [1.602, 0.922, 7.457], [3.172, 9.207, 7.462], [3.205, 3.686, 7.451], [6.361, 9.21, 7.464], [1.586, 2.78, 8.061], [4.798, 2.736, 8.092], [3.21, 5.542, 8.084], [1.573, 8.274, 8.112], [0.016, -0.0, 8.126], [3.199, 11.046, 8.124], [6.363, 5.527, 8.12], [4.759, 8.305, 8.146], [1.578, 2.83, 9.98], [4.825, 2.686, 10.024], [3.28, 5.559, 10.01], [1.521, 8.266, 10.04], [3.218, 0.001, 10.065], [0.044, 11.034, 10.075], [6.337, 5.52, 10.062], [4.726, 8.351, 10.103], [3.219, 3.71, 10.53], [1.635, 0.984, 10.645], [1.619, 6.379, 10.647], [6.346, 9.206, 10.747], [6.36, 3.685, 10.732], [3.061, 9.22, 10.762], [4.827, 0.85, 10.802], [4.809, 6.524, 10.791], [3.428, 3.362, 12.406], [1.753, 6.099, 12.491], [1.92, 1.39, 12.488], [2.432, 9.257, 12.634], [5.908, 3.662, 12.682], [6.303, 9.199, 12.879], [5.029, 7.049, 12.742], [5.104, 0.327, 12.784], [0.056, 5.612, 14.078], [0.188, 1.801, 14.084], [2.95, 7.388, 14.068], [3.014, 0.029, 14.132], [2.46, 4.422, 14.244], [4.291, 5.565, 15.277], [4.247, 1.906, 15.251], [4.372, 9.204, 15.062], [1.118, -0.013, 15.795], [0.954, 3.633, 15.961], [1.093, 7.417, 15.814], [6.108, 1.742, 16.85], [6.156, 5.586, 16.882], [6.142, 9.233, 16.682], [3.466, 0.007, 16.878], [3.394, 3.667, 16.798], [3.467, 7.43, 16.816], [2.111, 1.809, 17.946], [2.114, 5.576, 17.921], [2.114, 9.238, 17.906], [5.273, 0.008, 18.583], [5.273, 3.69, 18.506], [5.266, 7.388, 18.546], [0.236, 1.874, 19.573], [0.222, 5.535, 19.643], [0.232, 9.208, 19.487], [2.928, 0.01, 19.691], [2.922, 3.718, 19.524], [2.915, 7.382, 19.556], [4.254, 1.876, 20.642], [4.28, 5.541, 20.644], [4.254, 9.204, 20.651], [1.034, 0.02, 21.282], [1.083, 3.706, 21.255], [1.086, 7.371, 21.263], [6.105, 1.885, 22.291], [6.126, 5.546, 22.46], [6.124, 9.196, 22.234], [3.45, 0.037, 22.507], [3.438, 3.733, 22.236], [3.455, 7.338, 22.28], [2.11, 1.865, 23.321], [2.054, 5.548, 23.418], [2.16, 9.215, 23.319]]}, "structure_relaxed_in_r2scan": {"lattice_angstrom": [[6.377, 0.0, 0.0], [0.0, 11.045, 0.0], [0.087, -0.076, 39.36]], "species": ["Ge", "Ge", "Ge", "Ir", "Ir", "Ir", "Ir", "Ir", "Ge", "Ir", "Ge", "Ge", "Ge", "Ge", "Ge", "Ga", "Ga", "Ga", "Ga", "Ga", "Ga", "Ga", "Ga", "N", "N", "N", "N", "N", "N", "N", "N", "Ga", "Ga", "Ga", "Ga", "Ga", "Ga", "Ga", "Ga", "N", "N", "N", "N", "N", "N", "N", "N", "Ga", "Ga", "Ga", "Ga", "Ga", "Ga", "Ga", "Ga", "N", "N", "N", "N", "N", "N", "N", "N", "Ga", "Ga", "Ga", "Ga", "Ga", "Ga", "Ga", "Ga", "N", "N", "N", "N", "N", "N", "N", "N", "Ga", "Ga", "Ga", "Ga", "Ga", "Ga", "Ga", "Ga", "N", "N", "N", "N", "N", "N", "N", "N", "Ga", "Ga", "Ga", "Ga", "Ga", "Ga", "Ga", "Ga", "N", "N", "N", "N", "N", "N", "N", "N", "Ga", "Ga", "Ga", "Ga", "Ga", "Ga", "Ga", "Ga", "N", "N", "N", "N", "N", "N", "N", "N", "Ga", "Ga", "Ga", "Ga", "Ga", "Ga", "Ga", "Ga", "N", "N", "N", "N", "N", "N", "N", "N", "Ga", "Ga", "Ga", "Ga", "Ga", "Ga", "Ga", "Ga", "N", "N", "N", "N", "N", "N", "N", "N", "Ge", "Ge", "Ge", "Ge", "Ge", "Ir", "Ge", "Ge", "Ir", "Ir", "Ir", "Ir", "Ir", "Ge", "Ge", "Ge", "Ge", "Ge", "Ge", "Ir", "Ir", "Ir", "Ir", "Ir", "Ir", "Ge", "Ge", "Ge", "Ge", "Ge", "Ge", "Ir", "Ir", "Ir", "Ir", "Ir", "Ir", "Ge", "Ge", "Ge", "Ge", "Ge", "Ge", "Ir", "Ir", "Ir", "Ir", "Ir", "Ir", "Ge", "Ge", "Ge"], "cartesian_positions_angstrom": [[5.348, 7.414, -15.435], [5.254, 3.723, -15.471], [5.28, 0.107, -15.404], [0.343, 9.296, -14.512], [0.29, 1.939, -14.448], [2.967, 3.739, -14.422], [3.049, 7.436, -14.239], [0.263, 5.436, -13.812], [4.233, 5.533, -13.371], [3.138, 0.051, -13.638], [4.483, 9.119, -13.171], [4.409, 2.1, -13.156], [1.03, 7.601, -12.936], [1.274, 3.402, -12.804], [0.796, 0.066, -12.935], [3.166, 0.011, -10.949], [4.77, 8.358, -10.766], [4.758, 2.7, -10.751], [1.551, 8.243, -10.64], [1.571, 2.788, -10.557], [0.027, 0.008, -10.641], [3.249, 5.518, -10.612], [6.414, 5.482, -10.906], [4.847, 6.485, -10.152], [3.134, 9.219, -10.101], [4.759, 0.858, -10.062], [3.217, 3.69, -10.015], [1.642, 0.938, -10.011], [6.362, 9.206, -10.003], [6.293, 3.706, -10.028], [1.611, 6.368, -10.059], [3.171, 9.217, -8.142], [4.766, 0.895, -8.12], [1.614, 0.917, -8.083], [6.368, 9.206, -8.075], [3.203, 3.679, -8.07], [6.337, 3.692, -8.096], [4.81, 6.46, -8.147], [1.593, 6.414, -8.101], [3.215, 5.534, -7.471], [6.369, 5.53, -7.452], [0.002, 0.005, -7.45], [4.762, 8.285, -7.475], [1.593, 8.266, -7.472], [1.581, 2.777, -7.46], [3.188, 11.029, -7.438], [4.775, 2.734, -7.442], [-0.004, 5.527, -5.505], [1.595, 8.28, -5.518], [-0.001, 0.003, -5.507], [1.589, 2.766, -5.51], [3.197, 5.528, -5.514], [4.774, 8.284, -5.52], [3.188, -0.005, -5.501], [4.779, 2.752, -5.501], [4.783, 6.449, -4.864], [6.374, 9.201, -4.873], [4.781, 0.916, -4.857], [6.371, 3.684, -4.865], [1.597, 6.44, -4.869], [3.184, 9.199, -4.863], [1.594, 0.924, -4.864], [3.187, 3.686, -4.868], [4.783, 6.443, -2.917], [6.377, 9.204, -2.917], [4.783, 0.92, -2.917], [6.377, 3.682, -2.917], [1.594, 6.443, -2.917], [3.188, 9.204, -2.917], [1.594, 0.92, -2.917], [3.188, 3.682, -2.917], [0.0, 5.522, -2.277], [1.594, 8.284, -2.277], [0.0, 0.0, -2.277], [1.594, 2.761, -2.277], [3.188, 5.522, -2.277], [4.783, 8.284, -2.277], [3.188, 0.0, -2.277], [4.783, 2.761, -2.277], [0.0, 5.522, -0.32], [1.594, 8.284, -0.32], [0.0, 0.0, -0.32], [1.594, 2.761, -0.32], [3.188, 5.522, -0.32], [4.783, 8.284, -0.32], [3.188, 0.0, -0.32], [4.783, 2.761, -0.32], [4.783, 6.443, 0.32], [6.377, 9.204, 0.32], [4.783, 0.92, 0.32], [6.377, 3.682, 0.32], [1.594, 6.443, 0.32], [3.188, 9.204, 0.32], [1.594, 0.92, 0.32], [3.188, 3.682, 0.32], [4.783, 6.443, 2.277], [6.377, 9.204, 2.277], [4.783, 0.92, 2.277], [6.377, 3.682, 2.277], [1.594, 6.443, 2.277], [3.188, 9.204, 2.277], [1.594, 0.92, 2.277], [3.188, 3.682, 2.277], [0.0, 5.522, 2.917], [1.594, 8.284, 2.917], [0.0, 0.0, 2.917], [1.594, 2.761, 2.917], [3.188, 5.522, 2.917], [4.783, 8.284, 2.917], [3.188, 0.0, 2.917], [4.783, 2.761, 2.917], [-0.01, 5.527, 4.862], [1.581, 8.284, 4.869], [-0.004, 0.002, 4.864], [1.588, 2.766, 4.869], [3.184, 5.525, 4.869], [4.771, 8.29, 4.864], [3.181, 0.001, 4.865], [4.774, 2.761, 4.865], [4.778, 6.453, 5.512], [6.363, 9.207, 5.512], [4.778, 0.917, 5.505], [6.364, 3.688, 5.502], [1.584, 6.44, 5.51], [3.174, 9.206, 5.51], [1.589, 0.923, 5.508], [3.184, 3.686, 5.513], [6.35, 3.689, 7.445], [4.784, 0.903, 7.451], [4.776, 6.468, 7.461], [1.575, 6.431, 7.458], [1.589, 0.924, 7.459], [3.16, 9.207, 7.458], [3.185, 3.685, 7.466], [6.346, 9.21, 7.462], [1.568, 2.777, 8.065], [4.775, 2.736, 8.091], [3.19, 5.541, 8.088], [1.561, 8.273, 8.082], [0.005, -0.0, 8.114], [3.184, 11.045, 8.105], [6.352, 5.523, 8.126], [4.746, 8.305, 8.129], [1.55, 2.819, 10.001], [4.788, 2.688, 10.038], [3.242, 5.556, 10.032], [1.506, 8.265, 10.014], [3.198, 0.005, 10.061], [0.035, 11.036, 10.08], [6.323, 5.512, 10.092], [4.711, 8.348, 10.101], [3.187, 3.708, 10.541], [1.627, 0.981, 10.652], [1.599, 6.404, 10.653], [6.337, 9.201, 10.702], [6.321, 3.671, 10.726], [3.044, 9.219, 10.722], [4.81, 0.842, 10.765], [4.784, 6.519, 10.759], [3.374, 3.384, 12.449], [1.7, 6.266, 12.537], [1.924, 1.405, 12.525], [2.415, 9.271, 12.583], [5.87, 3.598, 12.707], [6.328, 9.152, 12.835], [5.036, 7.022, 12.7], [5.094, 0.27, 12.745], [0.016, 5.548, 13.99], [0.142, 1.713, 14.049], [3.058, 7.495, 14.054], [3.039, -0.025, 14.076], [2.503, 4.599, 14.243], [4.358, 5.611, 15.345], [4.285, 1.836, 15.268], [4.478, 9.244, 15.113], [1.224, -0.048, 15.831], [1.092, 3.565, 15.936], [1.258, 7.384, 15.852], [6.197, 1.705, 16.78], [6.298, 5.534, 16.794], [6.263, 9.179, 16.675], [3.596, -0.038, 16.84], [3.53, 3.649, 16.724], [3.64, 7.448, 16.828], [2.239, 1.798, 17.92], [2.257, 5.583, 17.894], [2.217, 9.214, 17.893], [5.38, -0.021, 18.567], [5.378, 3.683, 18.484], [5.411, 7.375, 18.563], [0.346, 1.842, 19.502], [0.366, 5.522, 19.566], [0.374, 9.212, 19.486], [3.002, -0.001, 19.646], [2.991, 3.734, 19.483], [3.006, 7.368, 19.596], [4.329, 1.89, 20.536], [4.399, 5.54, 20.55], [4.354, 9.192, 20.567], [1.11, 0.006, 21.229], [1.149, 3.686, 21.203], [1.137, 7.358, 21.254], [6.132, 1.848, 22.212], [6.183, 5.512, 22.412], [6.135, 9.212, 22.212], [3.515, 0.024, 22.423], [3.532, 3.802, 22.188], [3.503, 7.204, 22.354], [2.242, 1.884, 23.262], [2.087, 5.491, 23.438], [2.334, 9.164, 23.298]]}}], "notes_on_the_results": {"notes": ["the search could add or remove atoms at the chemical potentials given, as if from a reservoir, and the interface energy includes what that gained; had the two crystals been their only source, with pure elements left over, the same cells would give 1.71 J/m², or less if those elements reacted in turn"]}, "run_times": ["structure search with the learned potential PET-MAD, 2 runs (104 to 211 atoms): 558 to 1,109 s each on 16 vCPUs (AMD EPYC).", "r²SCAN relaxation in our DFT code, 2 runs (104 to 211 atoms): 73 to 737 s each on 16 vCPUs (AMD EPYC, Intel Xeon).", "r²SCAN single point in our DFT code (104 atoms): 340 s on 16 vCPUs (AMD EPYC).", "r²SCAN single point in our DFT code (211 atoms): 260 s on 16 vCPUs (AMD EPYC)."]}